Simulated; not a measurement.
{"material": "amorphous In₁₁Te₈₉", "family": "selector and phase-change alloys", "design": {"base": "Te", "second": "In", "second_percent": 11, "third": null, "third_percent": 0, "fourth": null, "fourth_percent": 0}, "nominal_atomic_percent": {"In": 11.0, "Te": 89.0}, "method": "One cell of this glass. A learned potential (a NEP) made a melt of about 100 atoms at 1400 K. The DFT code then cooled it on r²SCAN+rVV10's own forces, from 1200 to 300 K at 14 K/ps under 0.3 GPa, at Γ, with large-core PAW datasets, a cutoff of 300 eV, a smearing of 0.15 eV, steps of 12 fs and a loose convergence of the electrons. It then relaxed the atoms and the volume at 0 K, with its usual datasets. One cell's values scatter about the glass's. The load was chosen to bring six trial glasses near their measured densities when a learned potential cooled them. So fast a quench leaves more disorder than a real glass has, and the composition may really crystallise or unmix. The DFT code calculated the cells in r²SCAN+rVV10 at Γ, without spin. A cell counts as relaxed if no force is over 0.15 eV/Å. A learned potential proposes how the ions follow a strain or a field, and directions in which it slides are pinned. That can leave one cell's modulus a fifth too high. The moduli are Voigt's averages, an upper bound. Neighbours are counted within 0.4 Å of the sum of their covalent radii but not across four-membered rings, and their means are over the atoms. The mean bond length averages each kind of bond's median. The formation energy is from the elements' crystals, in the same build and at the same cutoff but on their own k-meshes, with no correction. The electrons' responses are plain r²SCAN's. ε∞ and the Born charges are by perturbation theory, on a shifted 2×2×2 mesh. The spectrum is the DFT code's, of independent electrons on a 2×2×2 mesh, with the empty bands raised by HSE06's shift. Tauc's line is fitted where α is 100,000 to 400,000 per cm. The index is at 1550 nm, from that spectrum alone. The index leaves out the defects' absorption, below the Tauc gap or under 0.25 eV in r²SCAN. From that cut up to the foot of the range of Tauc's fit, or to 0.2 eV above the cut if that is higher, ε₂ is capped by a curve of Tauc's form, (1 − cut/E)², which is scaled to meet the spectrum there, so that ε₂ falls to zero with no step. That shape is a choice. The cut, and the share of ε₂ that the cap keeps, are the whole glass's. A nearly gapless cell's index can be a fifth from the others'. In plain r²SCAN this cell's gap is 0.50 eV at Γ, but 0.30 eV on the spectrum's mesh, so a gap at Γ overstates its band gap.", "check_against_measurements": "None of these values has been checked against measurements.", "atoms_in_the_cell": {"In": 12, "Te": 92}, "density_g_per_cm3": 5.7, "youngs_modulus_gpa": null, "mean_coordination": 2.635, "mean_bond_length_angstrom": 2.857, "formation_energy_ev_per_atom": -0.016, "refractive_index": 4.595, "tauc_gap_ev": 0.72, "bulk_modulus_gpa": null, "shear_modulus_gpa": null, "hse06_gap_between_levels_at_gamma_ev": 0.783, "failures": ["It gave no response to a field. Its ε∞ was very uneven or far too large, as a level in the gap can make it, and is left out."], "structure_relaxed_by_dft": {"cubic_cell_side_angstrom": 15.634, "positions_angstrom": {"In": [[13.612, 0.775, 0.915], [1.097, 2.443, 13.172], [14.873, 0.099, 4.634], [10.889, 8.521, 10.219], [8.733, 0.19, 10.025], [4.24, 5.662, 11.328], [8.424, 3.916, 8.066], [3.446, 14.27, 6.077], [14.468, 7.106, 9.154], [15.511, 2.678, 9.054], [15.384, 14.475, 13.22], [9.813, 13.378, 6.678]], "Te": [[10.569, 13.6, 9.416], [9.826, 2.373, 11.623], [8.621, 11.811, 10.65], [14.268, 2.488, 11.632], [5.755, 2.901, 8.228], [2.138, 4.709, 14.419], [3.484, 8.0, 0.08], [8.504, 13.528, 0.638], [10.399, 5.514, 4.592], [11.19, 8.087, 12.932], [9.716, 15.13, 2.504], [3.89, 10.058, 6.116], [12.094, 5.344, 11.985], [12.637, 6.404, 1.973], [7.089, 12.512, 6.46], [8.728, 9.545, 8.86], [9.677, 1.997, 1.113], [3.262, 12.832, 3.7], [10.729, 10.039, 0.835], [13.618, 2.188, 3.272], [9.561, 4.354, 14.528], [12.318, 4.466, 14.88], [4.075, 5.655, 4.677], [13.633, 8.499, 3.556], [5.442, 1.012, 2.788], [6.992, 10.472, 14.65], [14.964, 7.695, 14.721], [6.096, 13.132, 2.015], [9.968, 9.463, 4.945], [6.75, 0.767, 15.173], [4.489, 14.923, 14.679], [3.537, 3.183, 0.694], [4.589, 10.576, 0.422], [8.275, 4.558, 10.882], [15.589, 13.505, 2.968], [13.073, 13.725, 1.762], [13.791, 15.393, 11.096], [15.462, 11.866, 6.151], [5.885, 10.604, 11.932], [11.136, 13.942, 14.15], [14.939, 5.955, 11.84], [8.13, 9.456, 1.629], [2.1, 8.979, 2.309], [10.376, 1.838, 8.153], [13.284, 15.385, 7.001], [11.376, 11.791, 4.985], [2.05, 7.492, 11.834], [6.195, 3.434, 14.322], [14.959, 5.944, 6.581], [15.109, 9.856, 12.311], [8.254, 6.029, 6.292], [5.277, 6.852, 8.938], [10.217, 10.747, 13.859], [5.71, 2.976, 11.558], [1.309, 11.203, 13.904], [3.189, 12.515, 8.223], [15.171, 9.63, 1.096], [15.081, 5.496, 0.906], [8.268, 3.405, 3.217], [5.768, 6.696, 13.515], [5.229, 13.856, 12.14], [13.867, 3.441, 6.969], [1.625, 5.765, 3.072], [1.623, 0.811, 6.155], [11.641, 6.02, 9.144], [13.094, 9.607, 8.553], [10.535, 0.419, 5.71], [6.073, 0.186, 8.778], [13.596, 12.631, 14.574], [5.073, 2.538, 5.313], [7.977, 14.32, 12.419], [1.164, 9.497, 5.76], [13.232, 11.846, 11.768], [7.246, 11.238, 3.691], [0.589, 0.56, 15.25], [0.234, 15.49, 8.543], [2.951, 15.35, 2.491], [1.922, 13.138, 12.033], [1.574, 3.024, 2.65], [11.825, 1.077, 14.411], [4.786, 8.274, 4.049], [14.846, 11.746, 8.87], [1.579, 8.446, 9.303], [2.769, 6.41, 7.644], [2.986, 1.497, 11.266], [2.441, 3.779, 9.45], [7.185, 8.04, 11.476], [5.889, 12.335, 9.127], [6.851, 5.295, 1.784], [6.034, 15.531, 5.632], [8.987, 6.538, 0.562], [12.002, 7.595, 5.861]]}}, "notes_on_the_results": {"why_null": "Values of youngs_modulus_gpa, bulk_modulus_gpa and shear_modulus_gpa that aren't known to be sound are left out."}, "run_times": ["melt and quench on a learned NEP in LAMMPS, and an anneal on PET-MAD-S 1.6, of which only 4 hot melts are used here, 6 runs (97 to 104 atoms): 991 to 1,541 s each on 4 vCPUs (AMD EPYC, Intel Xeon).", "r²SCAN+rVV10 dynamics in the DFT code, for one of a quench's four stages, 16 runs (97 to 104 atoms): 153 to 266 s each on one H100.", "r²SCAN+rVV10 relaxation, 4 runs (97 to 104 atoms): 111 to 441 s each on 8 vCPUs (AMD EPYC, Intel Xeon).", "r²SCAN optical spectrum and HSE06 levels in the DFT code, 4 runs (97 to 104 atoms): 138 to 301 s each on 16 vCPUs (AMD EPYC, Intel Xeon).", "r²SCAN+rVV10 elastic constants in the DFT code, with the ions' moves proposed by the learned potential PET-MAD-S 1.6, 4 runs (97 to 104 atoms): 293 to 545 s each on 16 vCPUs (AMD EPYC, Intel Xeon).", "r²SCAN response to a field in the DFT code, 3 runs (97 to 104 atoms): 25 to 47 s each on one H100.", "r²SCAN+rVV10 force constants in the DFT code, along moves proposed by the learned potential PET-MAD-S 1.6, 3 runs (97 to 104 atoms): 128 to 196 s each on 16 vCPUs (AMD EPYC)."]}